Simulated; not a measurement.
{"formula": "C17H15N2O3P", "space_group": "P-1", "property": "refractive index and optical absorption", "method": {"name": "r²SCAN+rVV10 by independent particles, moved to HSE06's gap, without excitons, local fields, phonons or spin–orbit coupling", "program": "dft", "known_error": "In our tests on three crystals of molecules or rare-gas atoms the refractive index was 6 to 9% too high, partly because their relaxed cells are denser than the measured ones."}, "notes": ["Local fields, which are strong in a molecule or a molecular ion, would lower the index most along its bonds, and can halve the birefringence, though they hardly changed a carbonate's.", "The onsets rest on HSE06's gap, which is too narrow in such crystals, and leave out excitons, which lower a real edge and so take back much of that error, or reverse it. In our two tests, that gap lay 0.3 and 0.4 eV above the measured edge of absorption.", "Coordinates of k are in the reciprocal axes of the conventional cell.", "The remaining notes are on the crystal's structure and ground state.", "In a crystal of molecules, the gap in r²SCAN+rVV10 was typically 35 to 45% narrower than by G₀W₀ in our tests."], "structure": {"cell": {"a": 8.053, "b": 8.653, "c": 11.001, "alpha": 78.79, "beta": 84.88, "gamma": 74.46}, "sites": [["C", "2i", 0.015, 0.1553, 0.1095], ["C", "2i", 0.0409, 0.69, 0.9621], ["C", "2i", 0.0795, 0.4637, 0.7091], ["C", "2i", 0.1058, 0.9268, 0.8309], ["C", "2i", 0.1182, 0.5861, 0.6224], ["C", "2i", 0.2161, 0.6141, 0.9705], ["C", "2i", 0.2287, 0.9774, 0.3932], ["C", "2i", 0.239, 0.9946, 0.515], ["C", "2i", 0.2668, 0.0945, 0.2957], ["C", "2i", 0.2808, 0.8521, 0.8415], ["C", "2i", 0.2858, 0.1284, 0.5403], ["C", "2i", 0.2992, 0.5622, 0.6228], ["C", "2i", 0.3121, 0.2294, 0.3216], ["C", "2i", 0.3213, 0.2463, 0.4436], ["C", "2i", 0.3357, 0.6947, 0.9088], ["C", "2i", 0.3593, 0.4269, 0.7098], ["C", "2i", 0.4639, 0.658, 0.2564], ["H", "2i", 0.0391, 0.5708, 0.2611], ["H", "2i", 0.0278, 0.68, 0.5644], ["H", "2i", 0.0548, 0.3694, 0.9897], ["H", "2i", 0.0627, 0.0479, 0.7762], ["H", "2i", 0.1939, 0.8723, 0.3734], ["H", "2i", 0.2104, 0.9034, 0.5904], ["H", "2i", 0.2306, 0.8511, 0.0684], ["H", "2i", 0.2586, 0.4918, 0.0236], ["H", "2i", 0.2944, 0.1416, 0.6354], ["H", "2i", 0.3387, 0.3225, 0.2468], ["H", "2i", 0.3758, 0.9152, 0.7974], ["H", "2i", 0.377, 0.6332, 0.5647], ["H", "2i", 0.352, 0.3538, 0.4618], ["H", "2i", 0.4726, 0.6381, 0.9154], ["H", "2i", 0.4554, 0.1941, 0.8994], ["P", "2i", 0.2414, 0.0849, 0.137], ["O", "2i", 0.2248, 0.3653, 0.7635], ["O", "2i", 0.3426, 0.184, 0.0505], ["O", "2i", 0.3408, 0.6112, 0.31], ["N", "2i", 0.2816, 0.8863, 0.1364], ["N", "2i", 0.4477, 0.7941, 0.1665]], "relaxed_in": "r²SCAN+rVV10", "starting_structure": "a measured one from the Crystallography Open Database"}, "values": {"refractive_index_at_long_wavelengths": 1.79, "electronic_permittivity": 3.2, "refractive_index_at_589_nm": 1.84, "refractive_index_at_589_nm_by_polarisation": {"at 36° from c": 1.69, "at 8° from a": 1.89, "at 45° from b": 1.93}, "birefringence_at_long_wavelengths": 0.222, "birefringence_at_589_nm": 0.241, "abbe_number": 22, "onset_of_direct_absorption_at_1_per_μm_eV": 4.37, "onset_above_band_gap_eV": 0.03, "onset_of_direct_absorption_at_10_per_μm_eV": 4.59, "direct_absorption_at_589_nm_per_μm": 0, "efficiency_of_an_ideal_solar_cell_0.5_μm_thick_by_direct_absorption_percent": 0.0}, "ground_state": {"method": "r²SCAN+rVV10", "program": "dft", "energy_above_hull_meV_per_atom": 277, "magnetic_order": "none"}, "notes_on_the_results": {"notes": ["Every transition is moved up by 0.79 eV, which makes the least direct gap 4.34 eV, as in HSE06. That is also its band gap, to within 0.02 eV.", "The transition across r²SCAN+rVV10's least direct gap, at a point near k = (0.03, 0.36, −0.15), is weak: its Kane energy 2|p|²/m is 0.03 eV, as a mean over polarisations. The first transition at that point whose mean Kane energy is 1 eV or more lies 0.31 eV higher.", "Some polarisation reaches 1 per μm at 4.35 eV, and at 4.47 eV all of them do, a spread of 0.13 eV. The first polarisation lies at 6° from a and the last at 48° from b, 70° apart.", "Up to 11 eV, the mean ε₂, smoothed by 0.1 eV, has peaks of 2.5 at 4.8 eV, 2.9 at 5.2 eV, 5.3 at 6.1 eV and 1.1 at 8.3 eV."]}, "run_times": {"this_property": ["HSE06 single point with band energies (76 atoms, 8 k-points, bands at 7 k-points): 34 s on 32 vCPUs (Intel Xeon).", "r²SCAN+rVV10 single point with independent-particle optics (76 atoms, 32 k-points, 295 bands, k·p interpolation between the k-points): 56 s on 16 vCPUs (AMD EPYC).", "r²SCAN+rVV10 single point with independent-particle optics (76 atoms, 32 k-points, 1 k-point for the optics, 113 empty bands): 51 s on 16 vCPUs (AMD EPYC).", "Together these used 47 vCPU-minutes."]}}